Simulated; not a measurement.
{"formula": "MnNiSb", "space_group": "F-43m", "property": "relaxed structure and ground state", "method": {"name": "r²SCANh", "program": "dft", "in_general": "The crystal is relaxed with density functional theory in a plane-wave PAW code, using r²SCANh, a hybrid of r²SCAN with a tenth of exact exchange, with spin. DFT starts from a learned potential's guess (PET-MAD or PET-OMat) where that lies near the starting structure, and from the starting structure too where the guess goes far. A few collinear magnetic orders are tried wherever a moment survives, and the relaxation keeps the starting symmetry unless such an order lowers it. All this is at 0 K, for perfectly ordered crystals, without zero-point energy, spin–orbit coupling, a Hubbard U or long-range dispersion forces. Here r²SCAN relaxes each crystal first and searches its magnetic orders. r²SCANh then relaxes it again on a coarser k-mesh, and its energy is corrected to the usual mesh by the change that r²SCAN shows between the two. That leaves an error of about 2 meV per atom in an insulator, and up to 20 in a metal. Where both functionals give a crystal no moments and a gap of over 0.15 eV, and r²SCAN shows that the coarser mesh displaces its structure, that is corrected in the same way.", "caveats": ["Elemental Ni's magnetic order and energy are in doubt, since its d orbitals have several states. In our tests in HSE06, a ferromagnet of lower symmetry lay 0.05 eV per atom below the cubic one that was compared.", "In a magnetic alloy or element, r²SCANh has several states of the d orbitals, and one of lower symmetry may lie below this one. In our tests in HSE06 one did in four of eight such metals, by 0.04 to 0.21 eV per atom. Opposed spins can themselves lower the symmetry and reach such a state, so the difference between the two orders may be off by as much."]}, "notes": ["In a magnetic alloy or element, r²SCANh has several states of the d orbitals, and one of lower symmetry may lie below this one. In our tests in HSE06 one did in four of eight such metals, by 0.04 to 0.21 eV per atom. Opposed spins can themselves lower the symmetry and reach such a state, so the difference between the two orders may be off by as much.", "r²SCANh began from r²SCAN's result, and ran on a coarser k-mesh. Its energy is corrected to the usual mesh by the change that r²SCAN shows between the two, which in a metal leaves it uncertain by 5 to 20 meV per atom.", "Elemental Ni's magnetic order and energy are in doubt, since its d orbitals have several states. In our tests in HSE06, a ferromagnet of lower symmetry lay 0.05 eV per atom below the cubic one that was compared."], "values": {"volume_Å3_per_atom": 17.12, "density_g_per_cm3": 7.61, "formation_energy_eV_per_atom": -0.43, "band_gap_eV": 0.0, "magnetic_order": "ferromagnetic", "net_spin_moment_μB_per_formula_unit": 4.07, "largest_atomic_spin_moment_μB": 4.05}, "structure": {"cell": {"a": 5.901}, "sites": [["Mn", "4a", 0, 0, 0], ["Ni", "4c", 0.25, 0.25, 0.25], ["Sb", "4b", 0.5, 0.5, 0.5]], "relaxed_in": "r²SCANh", "starting_structure": "a measured one from the Crystallography Open Database", "before_relaxation": {"space_group": "F-43m", "cell": {"a": 5.927}, "sites": [["Mn", "4a", 0, 0, 0], ["Ni", "4c", 0.25, 0.25, 0.25], ["Sb", "4b", 0.5, 0.5, 0.5]]}}, "measured": ["Measured at an unlisted temperature: a = 5.927 Å (Otto et al., Journal of Physics: Condensed Matter 1, 2341, 1989; COD 1538915). The relaxed volume is 1.3% smaller."], "notes_on_the_results": {"notes": ["Relaxed MnNiSb: space group F-43m, 3 atoms in the primitive cell, 17.12 Å³ per atom, 7.61 g/cm³", "Neighbours: Mn has 4 Ni at 2.56 Å and 6 Sb at 2.95 Å. Ni has 4 Sb at 2.56 Å and 4 Mn at 2.56 Å. Sb has 4 Ni at 2.56 Å and 6 Mn at 2.95 Å.", "Formation energy: −0.430 eV per atom, from antiferromagnetic δ-Mn (space group Im-3m, not its usual form), ferromagnetic fcc Ni (space group Fm-3m) and rhombohedral Sb (space group R-3m).", "Magnetism: ferromagnetic, with a net moment of 4.07 μB per formula unit (μ₀M = 0.924 T). The moments within atomic spheres, whose radii are about 0.4 of each atom's shortest bond and so grow with it, are Mn 4.05, Ni 0.10, Sb −0.09 μB. r²SCAN searched the magnetic orders from five collinear starts, and its best with opposed spins was then relaxed in r²SCANh too. In r²SCANh that lies 135 meV per Mn above parallel spins, give or take 60 on these k-meshes. In r²SCAN itself, the best order with opposed spins lies 162 meV per Mn above parallel spins.", "r²SCAN had relaxed the crystal to 17.03 Å³ per atom.", "Band gap (r²SCANh): none, so it is a metal. The run keeps the crystal's symmetry, so it would miss a gap that needs orbitals or charges to order."]}, "run_times": {"this_calculation": ["r²SCAN single point, 13 runs (spin-polarised): from 5 s (3 atoms, 432 k-points) to 61 s (6 atoms, 810 k-points) on 4 vCPUs, summing to 5.4 min.", "r²SCAN relaxation (3 atoms, 9×9×9 k-mesh, spin-polarised, 3 steps): 25 s on 4 vCPUs (Intel Xeon).", "r²SCAN relaxation, 2 runs (spin-polarised): 23 s (3 atoms, 16×16×16 k-mesh, 3 steps) and 87 s (6 atoms, 392 k-points, 4 steps) on 16 vCPUs.", "r²SCANh single point, 4 runs (spin-polarised): from 29 s (3 atoms, 432 k-points) to 4.7 min (6 atoms, 216 k-points) on 16 vCPUs, summing to 7.9 min.", "r²SCANh relaxation, 2 runs (spin-polarised, 3 steps): 87 s (3 atoms, 432 k-points) and 4.3 min (6 atoms, 216 k-points) on 16 vCPUs (AMD EPYC).", "Together these used 4.5 vCPU-hours."]}}